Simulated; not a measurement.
{"formula": "LiMnSc4S8", "space_group": "Cm", "property": "effective masses", "method": {"name": "r²SCAN without spin–orbit coupling or phonons, as the bare bands' conductivity masses, averaged over each edge's carriers at 300 K", "program": "The DFT code and BoltzTraP2 26.3.1", "known_error": "We have no test on magnets, whose masses depend strongly on the functional."}, "notes": ["A carrier's mass is the harmonic mean over directions.", "The distance to the next band is the least at one k-point, among the states within 0.1 eV of the edge.", "A density-of-states mass is that of one band with both spins which would hold as many carriers.", "The moments are held in their order, which a real crystal may have lost at 300 K. Another order, even of nearly the same energy, can halve or double a heavy mass.", "Coordinates of k are in the reciprocal axes of the conventional cell.", "The remaining notes are on the crystal's structure and ground state.", "r²SCAN can choose the wrong magnetic order, or give one to a crystal that really has none."], "caution": "Some of these results are doubtful; see the notes after them.", "values": {"electron_mass_mₑ": 1.3, "electron_masses_by_direction_mₑ": {"at 12° from a": 0.68, "at 12° from the normal to the ab plane": 1.3, "along b": 7.2}, "electron_density_of_states_mass_mₑ": 1.6, "effective_density_of_conduction_states_at_300_K_per_cm3": 5.1e+19, "conduction_bottom_at": "near k = (0, 0.39, 0.5)", "distance_to_the_next_conduction_band_of_its_spin_eV": 1.52, "distance_to_the_conduction_bottom_of_the_other_spin_eV": 0.93, "hole_mass_mₑ": 1.5, "hole_masses_by_direction_mₑ": {"at 15° from a": 0.89, "along b": 2.2, "at 15° from the normal to the ab plane": 2.8}, "hole_density_of_states_mass_mₑ": 1.1, "effective_density_of_valence_states_at_300_K_per_cm3": 2.9e+19, "valence_top_at": "Γ", "distance_to_the_next_valence_band_of_its_spin_eV": 0.6, "distance_to_the_valence_top_of_the_other_spin_eV": 0.73}, "structure": {"cell": {"a": 13.045, "b": 7.47, "c": 7.347, "beta": 123.89}, "sites": [["Li", "2a", 0, 0, 0], ["Mn", "2a", 0.3627, 0, 0.6267], ["Sc", "2a", 0.3737, 0, 0.1187], ["Sc", "2a", 0.7604, 0, 0.2714], ["Sc", "4b", 0.1331, 0.2401, 0.6404], ["S", "2a", 0.1264, 0, 0.3953], ["S", "2a", 0.1409, 0, 0.8895], ["S", "2a", 0.6162, 0, 0.3829], ["S", "2a", 0.6339, 0, 0.8767], ["S", "4b", 0.3698, 0.2266, 0.859], ["S", "4b", 0.3885, 0.2238, 0.4123]], "relaxed_in": "r²SCAN", "starting_structure": "a calculated one from the Alexandria database"}, "ground_state": {"method": "r²SCAN", "program": "dft", "energy_above_hull_meV_per_atom": 81, "magnetic_order": "ferromagnetic"}, "notes_on_the_results": {"notes": ["The gap of these bands, 0.34 eV, is well under HSE06's, 0.94, but HSE06 can overstate the gaps of such compounds, so either may be the nearer.", "The real crystal may be a metal, without these band edges.", "The remaining notes are on the crystal's structure and ground state.", "The crystal's relaxation began in space group R3m with 14 atoms in the primitive cell, and didn't keep that symmetry.", "Without a U, the gap in r²SCAN of a compound with moments on an open d shell can be several times too narrow."]}, "run_times": {"this_property": ["r²SCAN single point with band energies, 6 runs (14 atoms, 5×5×5 k-mesh, spin-polarised): from 24 s (bands at 1 k-point) to 50 s (bands at 320 k-points) on 16 vCPUs, summing to 3.9 min.", "BoltzTraP2, band interpolation and Boltzmann transport (14 atoms, 2 bands, 570 irreducible k-points): 4 s on 4 vCPUs (Intel Xeon).", "Together these used 62 vCPU-minutes."]}}